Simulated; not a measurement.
{"material": "amorphous Ti₃₉Ga₃₁Nb₂₀Al₁₀ oxide", "family": "optical oxide films and glasses", "design": {"base": "Ti", "second": "Al", "second_percent": 10, "third": "Nb", "third_percent": 20, "fourth": "Ga", "fourth_percent": 31}, "nominal_atomic_percent": {"Al": 3.45, "Ga": 10.71, "Nb": 6.91, "O": 65.46, "Ti": 13.47}, "method": "One cell of this glass, which learned potentials quenched from the melt and DFT then relaxed. One cell's values scatter about the glass's. Springs kept the hot anions from pairing. So fast a quench leaves more disorder than a real glass has, and the composition may really crystallise or unmix. VASP then calculated the cells in r²SCAN+rVV10 at one k-point, without spin. A cell counts as relaxed if no force is over 0.15 eV/Å. A learned potential proposes how the ions follow a strain or a field, and directions in which it slides are pinned. That can leave one cell's modulus a fifth too high. The moduli are Voigt's averages, an upper bound. Neighbours are counted within 1.32 times the cation's usual distance to its three nearest anions, and their means are over the cations. The mean bond length averages each kind of bond's median. The formation energy is from the elements' crystals and molecules, whose runs had their own cutoff and k-meshes, with no correction. The electrons' responses are plain r²SCAN's. The spectrum is of independent electrons on a finer mesh, with the empty bands raised by HSE06's shift. Tauc's line is fitted where α is 30,000 to 200,000 per cm, and no gap is given where it ends well below the cells' lowest transitions. The index is at 633 nm, from ε∞ in a finite field, with that spectrum's dispersion.", "check_against_measurements": {"summary": "Against measurements on dense films and bulk glasses of oxides and oxynitrides, this method's mean error, and its root-mean-square error in a change, were: density 1% low and 5% (45 cases); Young's modulus 18% low and 21% (29 cases); index 1% high and 3% (34 cases); dielectric constant κ 3% low and 37% (76 cases); Tauc gap 13% low and 23% (31 cases, and 1 with no value). Over amorphous materials of all sorts, they were 1% high and 2% for 50 bond lengths, and 1% high and 13% for 53 coordination numbers. No formation energy or thermal conductivity was compared.", "properties": {"density": {"bar": "met", "least_change_taken_as_resolved": "12%"}, "Young's modulus": {"bar": "missed, with an error in a change of 21% (23% among films), against a bar of 11% and 64% for predicting no change", "least_change_taken_as_resolved": "26%"}, "refractive index": {"bar": "missed, with an error in a change of 4.1% among films, against a bar of 3.5% and 19% for predicting no change", "least_change_taken_as_resolved": "7%"}, "dielectric constant κ": {"bar": "missed, with an error in a change of 37% (45% among films), against a bar of 15% and 90% for predicting no change", "least_change_taken_as_resolved": "57%"}, "Tauc gap": {"bar": "missed, with an error in a change of 23%, against a bar of 9% and 39% for predicting no change", "least_change_taken_as_resolved": "26%"}, "mean bond length": {"bar": "missed, with an error in a change of 2.7% among films, against a bar of 2% and 22% for predicting no change", "least_change_taken_as_resolved": "4%"}, "mean coordination number": {"bar": "missed, with an error in a change of 13% (15% among films), against a bar of 10% and 69% for predicting no change", "least_change_taken_as_resolved": "17%"}}}, "atoms_in_the_cell": {"Al": 4, "Ga": 11, "Nb": 7, "O": 66, "Ti": 13}, "density_g_per_cm3": 4.539, "youngs_modulus_gpa": 107.972, "mean_coordination": 5.343, "mean_bond_length_angstrom": 1.938, "formation_energy_ev_per_atom": -2.831, "bulk_modulus_gpa": 95.166, "shear_modulus_gpa": 41.182, "failures": [], "structure_from_the_learned_potential": {"cubic_cell_side_angstrom": 10.613, "positions_angstrom": {"Al": [[9.657, 2.025, 1.166], [4.091, 7.198, 7.285], [8.561, 1.364, 8.87], [1.348, 0.829, 4.845]], "Ga": [[0.867, 10.109, 0.396], [8.972, 1.629, 4.169], [1.989, 1.099, 8.951], [6.966, 1.752, 6.063], [1.372, 4.361, 5.321], [8.015, 4.646, 8.685], [2.838, 8.036, 1.21], [7.697, 6.164, 0.353], [7.739, 4.108, 2.518], [8.455, 9.422, 0.279], [3.371, 3.939, 2.834]], "Nb": [[10.13, 9.559, 7.69], [3.188, 0.971, 1.894], [1.106, 7.04, 8.882], [1.55, 8.352, 5.529], [5.079, 6.776, 2.649], [6.434, 5.17, 5.699], [5.08, 1.177, 8.46]], "O": [[4.546, 7.84, 0.573], [1.392, 2.711, 8.268], [7.407, 4.469, 4.225], [5.892, 10.493, 9.848], [2.06, 1.459, 3.212], [2.316, 9.793, 4.536], [10.325, 0.399, 4.019], [7.957, 5.237, 6.953], [3.719, 4.422, 9.787], [9.924, 1.038, 7.692], [0.701, 2.486, 5.445], [8.982, 3.138, 8.451], [2.746, 6.229, 7.97], [8.433, 9.578, 6.737], [7.312, 7.966, 10.493], [10.043, 7.935, 8.79], [10.343, 0.471, 1.477], [10.137, 7.677, 6.073], [1.473, 8.34, 7.498], [1.819, 7.866, 10.323], [1.778, 4.529, 3.51], [5.041, 8.143, 8.419], [7.643, 6.938, 5.309], [5.948, 3.359, 6.196], [5.169, 0.547, 1.662], [0.595, 10.145, 6.192], [4.033, 2.707, 8.011], [3.535, 0.15, 8.473], [5.456, 2.327, 10.05], [1.02, 5.155, 9.33], [2.843, 4.1, 6.421], [0.515, 8.255, 3.599], [3.692, 2.75, 1.455], [10.069, 5.777, 4.031], [7.491, 10.506, 1.557], [7.197, 0.973, 4.313], [9.97, 8.747, 1.109], [4.425, 0.134, 3.726], [6.435, 3.098, 1.588], [10.564, 4.731, 6.518], [8.299, 1.832, 10.607], [5.981, 9.388, 5.145], [4.34, 5.085, 1.724], [2.909, 1.148, 5.791], [6.642, 6.051, 1.889], [7.044, 1.366, 7.922], [8.373, 9.165, 3.655], [0.811, 10.286, 9.18], [8.724, 2.44, 5.802], [5.772, 8.535, 2.748], [8.849, 5.032, 1.398], [2.218, 1.074, 0.194], [1.772, 6.519, 5.116], [3.015, 7.079, 2.735], [5.182, 0.935, 6.407], [6.576, 4.917, 9.924], [8.959, 2.631, 2.661], [5.21, 5.959, 6.845], [9.097, 5.734, 9.711], [5.23, 6.068, 4.296], [0.78, 6.009, 1.449], [8.805, 10.219, 9.301], [0.143, 3.206, 0.534], [2.26, 9.704, 1.616], [4.178, 3.202, 4.276], [3.569, 8.394, 6.059]], "Ti": [[4.027, 2.665, 5.946], [10.234, 2.718, 6.997], [1.036, 6.338, 3.209], [2.605, 4.238, 8.363], [10.428, 4.907, 0.326], [7.656, 8.754, 5.325], [9.41, 6.088, 5.693], [6.213, 10.246, 3.15], [9.998, 9.515, 2.879], [4.078, 10.184, 5.398], [5.089, 4.064, 0.28], [5.623, 8.655, 9.965], [6.55, 1.441, 0.729]]}}, "structure_relaxed_by_dft": {"cubic_cell_side_angstrom": 10.543, "positions_angstrom": {"Al": [[9.672, 1.774, 1.231], [3.922, 7.161, 7.302], [8.529, 1.523, 8.856], [1.28, 0.787, 4.769]], "Ga": [[1.216, 10.104, 0.181], [8.923, 1.621, 4.214], [2.199, 1.209, 8.703], [6.897, 1.758, 6.063], [1.361, 4.349, 5.261], [8.089, 4.845, 8.746], [2.785, 7.864, 1.121], [8.237, 6.603, 0.731], [7.825, 4.157, 2.571], [8.357, 9.446, 0.253], [3.491, 3.935, 2.806]], "Nb": [[10.009, 9.647, 7.668], [3.25, 0.967, 1.933], [0.739, 6.951, 8.898], [1.395, 8.275, 5.462], [5.153, 6.718, 2.579], [6.308, 5.159, 5.734], [5.107, 1.072, 8.483]], "O": [[4.488, 7.602, 0.492], [1.302, 2.753, 8.136], [7.59, 4.554, 4.327], [5.873, 10.364, 9.829], [1.997, 1.4, 3.159], [2.247, 9.677, 4.47], [10.202, 0.338, 3.837], [7.831, 5.294, 6.985], [3.809, 4.496, 9.626], [9.802, 1.132, 7.616], [0.636, 2.474, 5.347], [9.003, 3.276, 8.489], [2.552, 6.28, 8.025], [8.301, 9.602, 6.743], [7.252, 7.941, 10.293], [9.747, 8.081, 8.824], [10.231, 0.039, 1.202], [9.87, 7.569, 5.774], [1.094, 8.173, 7.43], [1.508, 7.968, 10.287], [1.865, 4.475, 3.465], [5.059, 8.052, 8.281], [7.421, 6.899, 5.283], [5.841, 3.347, 6.206], [5.24, 0.622, 1.729], [0.504, 10.1, 6.071], [3.82, 2.513, 8.074], [3.621, 10.498, 8.343], [5.52, 2.32, 10.018], [1.031, 5.01, 9.303], [2.826, 4.094, 6.397], [0.475, 8.167, 3.461], [3.677, 2.733, 1.43], [10.044, 5.662, 3.835], [7.542, 10.522, 1.629], [7.117, 0.987, 4.318], [9.243, 8.156, 1.336], [4.359, 0.153, 3.729], [6.452, 3.2, 1.664], [10.429, 4.759, 6.41], [8.316, 1.891, 0.062], [5.832, 9.294, 5.165], [4.456, 5.072, 1.664], [2.81, 1.094, 5.815], [6.853, 6.149, 1.972], [7.003, 1.428, 7.933], [8.162, 9.13, 3.726], [0.917, 10.364, 8.927], [8.628, 2.476, 5.806], [5.678, 8.525, 2.658], [8.944, 4.921, 1.321], [2.405, 1.063, 0.069], [1.72, 6.451, 5.068], [3.001, 7.003, 2.709], [5.138, 0.924, 6.397], [6.619, 4.922, 9.868], [8.945, 2.543, 2.648], [4.991, 5.899, 6.773], [9.371, 5.89, 9.708], [5.182, 5.889, 4.199], [0.96, 5.842, 1.351], [8.786, 10.314, 9.275], [0.3, 2.926, 0.654], [2.464, 9.629, 1.525], [4.13, 3.056, 4.264], [3.347, 8.361, 6.135]], "Ti": [[3.955, 2.6, 5.955], [10.201, 2.806, 6.982], [1.124, 6.242, 3.123], [2.584, 4.294, 8.331], [0.001, 4.633, 0.36], [7.527, 8.692, 5.393], [9.189, 5.954, 5.435], [6.188, 10.196, 3.178], [9.765, 9.308, 2.823], [3.983, 10.085, 5.4], [5.221, 4.122, 0.162], [5.567, 8.519, 9.868], [6.59, 1.566, 0.844]]}}, "run_times": ["melt and quench on the learned potential PET-MAD-S 1.6 (with VASP's single points, to correct its pressure), 6 runs (96 to 104 atoms): 5,961 to 7,660 s each on 4 vCPUs (AMD EPYC).", "r²SCAN+rVV10 relaxation in VASP, 6 runs (96 to 104 atoms): 1,222 to 16,218 s each on 16 vCPUs (AMD EPYC).", "r²SCAN response to a field in VASP, 4 runs (96 to 104 atoms): 1,176 to 3,071 s each on 16 vCPUs (AMD EPYC).", "r²SCAN+rVV10 force constants in VASP, 4 runs (96 to 104 atoms): 815 to 3,652 s each on 16 vCPUs (AMD EPYC).", "r²SCAN+rVV10 elastic constants in VASP, with no result: 7,175 s on 16 vCPUs (AMD EPYC).", "HSE06 levels in VASP, 4 runs (96 to 104 atoms): 238 to 399 s each on 16 vCPUs (AMD EPYC).", "r²SCAN optical spectrum in VASP, 4 runs (96 to 104 atoms): 544 to 1,121 s each on 16 vCPUs (AMD EPYC, Intel Xeon).", "r²SCAN+rVV10 elastic constants in VASP, 5 runs (96 to 104 atoms): 1,735 to 3,147 s each on 16 vCPUs (AMD EPYC)."]}